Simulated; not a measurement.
{"formula": "Ba5SrLa2Fe4O15", "space_group": "Cc", "property": "magnetic ordering temperature, exchange couplings and magnons", "method": {"name": "r²SCAN linear response, with a classical Monte Carlo", "program": "The DFT code and UppASD 6.0.2", "known_error": "On insulators it came within a fifth of the measured ordering temperature for 10 of 16 in our first test, but within a quarter for only 3 of 11 in a second, where it gave 0.5 to 5 times the measured one."}, "notes": ["These values belong to the calculated collinear order, which may well not be the real one, and another order would have others.", "The spins are turned slightly, with all the electrons free to relax, and the energy is mapped on E = −Σ J e·e over pairs of unit vectors, so a positive J favours parallel spins.", "The response is on a k-mesh of 36 points, with 552 empty bands and a smearing of 0.05 eV.", "The response leaves out the U with which the crystal was relaxed.", "The model leaves out anisotropy, which can hold a collinear order against a small gain.", "The Curie–Weiss temperature is much rougher than an ordering temperature, and can have the wrong sign where couplings compete.", "A coupling's neighbours are the number of such pairs that an atom of its first site has, on average.", "With the same couplings, quantum spins S would have mean-field and Curie–Weiss temperatures (S + 1)/S times as large as these classical ones.", "For Cr, Mn, Fe and Ni, r²SCAN's couplings are about 1.1 to 1.7 times too strong (judging by Alaei et al., arXiv:2504.15764). Classical spins order too low, which partly hides that in the temperature.", "An element's sites are numbered as they come in the structure.", "The remaining notes are on the crystal's structure and ground state.", "In our tests on oxides, the gap in r²SCAN with a U missed measured ones by 0.5 eV on average, and was about as often too wide as too narrow.", "r²SCAN+U can choose the wrong magnetic order, or give one to a crystal that really has none."], "caution": "Some of these results are doubtful; see the notes after them.", "values": {"curie_temperature_K": null, "mean_field_temperature_K": 353, "curie_weiss_temperature_K": -337, "model_keeps_the_order": false, "magnon_bandwidth_meV": null, "mean_spins_with_what_they_induce_μB": {"Fe1": 4.91, "Fe2": 4.91, "Fe3": 4.78, "Fe4": 4.91}, "chief_couplings": [{"pair": "Fe3–Fe4", "distance_Å": 4.03, "neighbours": 1, "spins": "opposed", "J_meV": -55.1}, {"pair": "Fe3–Fe4", "distance_Å": 5.53, "neighbours": 1, "spins": "opposed", "J_meV": -1.8}, {"pair": "Fe2–Fe3", "distance_Å": 4.05, "neighbours": 1, "spins": "opposed", "J_meV": -50.3}, {"pair": "Fe2–Fe3", "distance_Å": 6.06, "neighbours": 1, "spins": "opposed", "J_meV": -1.2}, {"pair": "Fe1–Fe3", "distance_Å": 4.08, "neighbours": 1, "spins": "opposed", "J_meV": -48.2}, {"pair": "Fe1–Fe3", "distance_Å": 6.06, "neighbours": 1, "spins": "opposed", "J_meV": -1.0}, {"pair": "Fe2–Fe4", "distance_Å": 5.48, "neighbours": 1, "spins": "parallel", "J_meV": -2.7}, {"pair": "Fe1–Fe2", "distance_Å": 5.52, "neighbours": 1, "spins": "parallel", "J_meV": -2.9}, {"pair": "Fe1–Fe4", "distance_Å": 5.53, "neighbours": 1, "spins": "parallel", "J_meV": -2.2}]}, "structure": {"cell": {"a": 11.837, "b": 20.487, "c": 7.054, "beta": 90.23}, "sites": [["Ba", "4a", 0, -0.0003, 0], ["Ba", "4a", 0.0066, 0.175, 0.1577], ["Ba", "4a", 0.0013, 0.3317, 0.4718], ["Ba", "4a", 0.2381, 0.4131, 0.1638], ["Ba", "4a", 0.2568, 0.0914, 0.6551], ["Sr", "4a", 0.2854, 0.2411, 0.3252], ["La", "4a", 0.2207, 0.2635, 0.8238], ["La", "4a", 0.4947, 0.0215, 0.3269], ["Fe", "4a", 0.2313, 0.4143, 0.6601], ["Fe", "4a", 0.2654, 0.0916, 0.1546], ["Fe", "4a", 0.4986, 0.1672, 0.5142], ["Fe", "4a", 0.5022, 0.3212, 0.1586], ["O", "4a", 0.0032, 0.251, 0.8314], ["O", "4a", 0.1231, 0.2938, 0.1554], ["O", "4a", 0.126, 0.3776, 0.836], ["O", "4a", 0.1324, 0.2019, 0.527], ["O", "4a", 0.1269, 0.4654, 0.5225], ["O", "4a", 0.136, 0.0591, 0.2661], ["O", "4a", 0.2368, 0.1662, 0.0089], ["O", "4a", 0.2766, 0.3399, 0.53], ["O", "4a", 0.3437, 0.4648, 0.7671], ["O", "4a", 0.3534, 0.0302, 0.0221], ["O", "4a", 0.3714, 0.309, 0.0111], ["O", "4a", 0.3755, 0.1233, 0.3309], ["O", "4a", 0.3785, 0.2077, 0.6652], ["O", "4a", 0.5148, 0.4027, 0.2694], ["O", "4a", 0.4973, 0.0832, 0.6599]], "relaxed_in": "r²SCAN+U (U = 2.5 eV on Fe)", "starting_structure": "a calculated one from the Materials Project"}, "ground_state": {"method": "r²SCAN+U", "program": "dft", "energy_above_hull_meV_per_atom": 0, "magnetic_order": "ferrimagnetic", "kind_of_order_is_decided_in_this_method": false}, "notes_on_the_results": {"notes": ["In this calculation it is an insulator. The moments on O1 (0.10 μB), O2 (0.17 μB), O3 (0.12 μB), O4 (0.22 μB), O5 (0.18 μB), O6 (0.22 μB), O7 (0.19 μB), O8 (0.22 μB), O9 (0.22 μB), O10 (0.19 μB), O11 (0.19 μB), O12 (0.12 μB), O13 (0.15 μB), O14 (0.22 μB) and O15 (0.13 μB) count as induced, and not as spins.", "All of one atom's couplings add up to: Fe1 +43.0, Fe2 +45.7, Fe3 +165, Fe4 +50.7 meV. In such a sum each counts as positive where it favours this order. The model fades them out between 7 and 14 Å, and each sum is of the faded ones, though the chief couplings are given whole. In the model, parallel spins lie 82 meV per spin above this order, with the structure held.", "Cooled in UppASD, the model ends in a spiral or canted state, 0.09 meV per spin below this order. That gain is 0.2% of the cooled state's energy. In that state the Fe1–Fe3 pairs at 5.96 Å that are opposed in this order have a mean cosine of +0.13, and the Fe2–Fe3 pairs at 6.06 Å that are opposed in this order have a mean cosine of +0.11.", "In a classical Monte Carlo (UppASD) the cooled state orders at 22 K, against 353 K in mean field. Since that state isn't the collinear order that was calculated, only the mean-field figure, which is nearly the same for both, is given as a value. In a ferrimagnet the Curie–Weiss temperature describes only the susceptibility far above the transition, and says little about the transition itself.", "The remaining notes are on the crystal's structure and ground state.", "The magnetic order is undecided, since the lowest states are too close to rank with confidence.", "The gap depends on the order: in r²SCAN+U and on the same k-points, another state, with opposed spins and no net moment, has a gap that is 0.14 eV wider."]}, "run_times": {"this_property": ["r²SCAN single point (54 atoms, 24 k-points, spin-polarised, light settings): 39 s on 16 vCPUs (AMD EPYC).", "r²SCAN single point with exchange couplings (54 atoms, 36 k-points, spin-polarised): 29 min on 32 vCPUs (AMD EPYC).", "UppASD, classical Heisenberg Monte Carlo temperature scan with the model's ground state and spin waves (8 spins and 458 couplings per cell, supercells of some thousands of spins): 50 s on 16 vCPUs (AMD EPYC).", "Together these used 16 vCPU-hours."]}}